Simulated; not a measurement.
{"formula": "SrYCuSe3", "space_group": "Cmcm", "property": "phonon spectrum", "method": {"name": "harmonic phonons by finite displacements in r²SCAN", "program": "Our DFT code for the forces and phonopy 4.13 for the interpolation, with our own scripts for the force constants and sums", "known_error": "In our tests of r²SCAN, 11 of 136 crystals with a measured structure had an imaginary mode, and in 7 crystals whose lowest mode was at 20i to 73i cm⁻¹, VASP's lay within 9 cm⁻¹ of it."}, "notes": ["The force constants are from frozen waves at 6 distinct wavevectors, on a superlattice that is at least 8 Å across.", "The LO–TO splitting is from Born charges and ε∞ found by perturbation theory in our DFT code with r²SCAN.", "The optical frequencies at Γ are without the shift of the longitudinal modes.", "The zone's boundary is listed only where a wave doubles the cell.", "The dispersion's lines are in the reciprocal axes of the conventional cell, and run from Γ up to the wave that doubles the primitive cell. A point with * is interpolated, which is least sure for the lowest branches, and can make a real mode imaginary. At ζ = 0 the longitudinal modes have their shift for that direction. On a superlattice under 10 Å across, a low mode with * can be off by half or more, as one was in our test of HfVGe.", "A negative frequency is an imaginary one.", "Wavevectors q are in the reciprocal axes of the conventional cell. After ≡ comes the shortest equivalent one.", "The remaining notes are on the crystal's structure and ground state.", "r²SCAN puts Cu's and Ag's filled d levels too high, so such a compound's gap is typically 0.6 to 1.1 eV too narrow, and can close."], "caution": "Some of these results are doubtful; see the notes after them.", "values": {"has_imaginary_modes": true, "most_imaginary_frequency_cm-1": -18, "most_imaginary_at": "q = (1, 0, 0) ≡ (0, 1, 0)", "highest_frequency_cm-1": 230, "optical_frequencies_at_gamma_cm-1": [48, 60, 64, 67, 67, 74, 92, 93, 93, 94, 102, 104, 107, 120, 131, 139, 142, 148, 149, 152, 154, 155, 159, 162, 167, 168, 181, 182, 184, 184, 193, 199, 209], "highest_longitudinal_frequency_at_gamma_cm-1": 230, "frequencies_at_zone_boundary_cm-1": {"q = (1, 0, 0) ≡ (0, 1, 0)": [-18, 49, 51, 62, 64, 65, 67, 67, 68, 73, 79, 88, 94, 98, 109, 114, 116, 128, 133, 146, 149, 150, 153, 158, 160, 160, 168, 169, 170, 171, 183, 184, 190, 196, 210, 225], "q = (0, 0, 1/2)": [21, 21, 36, 36, 57, 57, 72, 72, 85, 85, 98, 98, 101, 101, 111, 111, 116, 116, 135, 135, 150, 150, 155, 155, 156, 156, 166, 166, 177, 177, 184, 184, 197, 197, 222, 222], "q = (1, 0, 1/2) ≡ (0, 1, 1/2)": [42, 42, 59, 59, 62, 62, 64, 64, 73, 73, 93, 93, 93, 93, 105, 105, 128, 128, 131, 131, 149, 149, 156, 156, 159, 159, 168, 168, 170, 170, 176, 176, 206, 206, 217, 217], "q = (1/2, 1/2, 0)": [60, 61, 70, 72, 75, 76, 79, 82, 88, 93, 96, 98, 99, 109, 120, 130, 133, 133, 145, 149, 155, 157, 158, 162, 167, 169, 171, 175, 176, 177, 177, 179, 180, 181, 196, 203], "q = (1/2, 1/2, 1/2)": [61, 61, 70, 70, 77, 77, 85, 85, 92, 92, 98, 98, 106, 106, 117, 117, 134, 134, 145, 145, 154, 154, 162, 162, 167, 167, 171, 171, 175, 175, 176, 176, 190, 190, 199, 199]}, "dispersion_cm-1": {"(ζ, 0, 0)": {"ζ = 0": [0, 0, 0, 48, 60, 64, 67, 67, 74, 92, 93, 93, 94, 102, 104, 107, 120, 131, 139, 142, 148, 149, 154, 155, 159, 162, 167, 168, 181, 182, 184, 184, 193, 199, 209, 221], "ζ = 1/2*": [59, 62, 71, 72, 75, 76, 78, 80, 89, 94, 96, 97, 98, 112, 120, 122, 133, 142, 142, 149, 155, 155, 158, 162, 167, 169, 172, 173, 176, 176, 178, 179, 181, 181, 196, 203], "ζ = 1": [-18, 49, 51, 62, 64, 65, 67, 67, 68, 73, 79, 88, 94, 98, 109, 114, 116, 128, 133, 146, 149, 150, 153, 158, 160, 160, 168, 169, 170, 171, 183, 184, 190, 196, 210, 225]}, "(0, ζ, 0)": {"ζ = 0": [0, 0, 0, 48, 60, 64, 67, 67, 73, 92, 93, 93, 97, 102, 104, 107, 131, 138, 139, 146, 148, 149, 152, 154, 155, 159, 162, 167, 174, 181, 182, 184, 184, 193, 204, 229], "ζ = 1/2*": [-2, 32, 45, 47, 61, 64, 64, 66, 70, 84, 87, 91, 94, 101, 105, 110, 130, 132, 136, 147, 148, 149, 150, 157, 158, 160, 163, 169, 171, 174, 183, 184, 186, 201, 203, 227], "ζ = 1": [-18, 49, 51, 62, 64, 65, 67, 67, 68, 73, 79, 88, 94, 98, 109, 114, 116, 128, 133, 146, 149, 150, 153, 158, 160, 160, 168, 169, 170, 171, 183, 184, 190, 196, 210, 225]}, "(0, 0, ζ)": {"ζ = 0": [0, 0, 0, 52, 60, 64, 67, 67, 73, 92, 93, 94, 95, 104, 107, 110, 120, 131, 139, 142, 148, 149, 152, 154, 155, 162, 167, 168, 174, 181, 182, 184, 191, 199, 209, 230], "ζ = 1/4*": [6, 19, 29, 45, 51, 65, 69, 73, 76, 90, 94, 96, 99, 102, 105, 112, 118, 131, 132, 138, 149, 151, 152, 154, 155, 161, 165, 167, 175, 179, 183, 184, 193, 199, 213, 228], "ζ = 1/2": [21, 21, 36, 36, 57, 57, 72, 72, 85, 85, 98, 98, 101, 101, 111, 111, 116, 116, 135, 135, 150, 150, 155, 155, 156, 156, 166, 166, 177, 177, 184, 184, 197, 197, 222, 222]}}, "density_of_states": {"bin_width_cm-1": 20, "percent_of_modes": [0, 1, 6, 14, 13, 9, 9, 14, 20, 10, 4, 0], "percent_imaginary": "<0.1"}, "mean_frequency_cm-1": null, "zero_point_energy_meV_per_atom": null, "vibrational_entropy_J_per_K_mol_atoms": null, "isochoric_heat_capacity_J_per_K_mol_atoms": null}, "structure": {"cell": {"a": 4.088, "b": 13.546, "c": 10.622}, "sites": [["Sr", "4c", 0, 0.2487, 0.25], ["Y", "4a", 0, 0, 0], ["Cu", "4c", 0, 0.5284, 0.25], ["Se", "4c", 0, 0.9222, 0.25], ["Se", "8f", 0, 0.3616, 0.5677]], "relaxed_in": "r²SCAN", "starting_structure": "a calculated one, made by putting other elements into a structure from the Materials Project or the Crystallography Open Database and relaxing it with the learned potential PET-OMat"}, "ground_state": {"method": "r²SCAN", "program": "our DFT code", "energy_above_hull_meV_per_atom": 0, "magnetic_order": "none"}, "notes_on_the_results": {"notes": ["There are imaginary modes at 1 of the 6 wavevectors that were calculated. The lowest calculated mode is 18i cm⁻¹ at the zone-boundary point q = (1, 0, 0) ≡ (0, 1, 0). It has 44% of its kinetic energy on Se, 31% on Sr and 19% on Y, and moves the atoms mostly along c. Sr moves furthest. So the crystal would probably distort at 0 K, unless zero-point motion prevents it. Heat can make such a structure stable, which harmonic phonons can't show.", "The sums over the modes don't count as values, since they need every mode to be real. With every imaginary mode taken as a real one of the same size, the sums over the zone give a mean frequency of 129 cm⁻¹, a zero-point energy of 24.0 meV per atom, and at 298 K an entropy of 39.4 and a heat capacity of 24.1 J/(K·mol of atoms)."]}, "run_times": {"this_property": ["Our DFT code, r²SCAN single point (12 atoms, 96 k-points): 20 s on 4 vCPUs (AMD EPYC).", "Our DFT code, r²SCAN single point, 55 runs: from 11 s (12 atoms, 96 k-points) to 40 s (24 atoms, 48 k-points) on 16 vCPUs (AMD EPYC), summing to 25 min.", "Our DFT code, r²SCAN DFPT permittivity and Born charges with their ground state (12 atoms, 81 k-points, further k-points of its own for the field's response): 35 s on 16 vCPUs (AMD EPYC).", "phonopy, phonon spectrum and thermal properties from given force constants (12 atoms): 2 s on 4 vCPUs (AMD EPYC).", "phonopy, phonon density of states from given force constants (12 atoms): 2 s on 4 vCPUs (AMD EPYC).", "phonopy, phonon dispersion from given force constants (12 atoms): 1 s on 4 vCPUs (AMD EPYC).", "Together these used 6.9 vCPU-hours."]}}